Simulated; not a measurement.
{"formula": "Y4Zn5Ge6", "space_group": "Cmc2_1", "property": "electric field gradients and quadrupole couplings", "method": {"name": "r²SCAN", "program": "dft", "known_error": "In our tests on 74 crystals, 83 quadrupole couplings of various elements lay typically 10% from the measured ones, and within 25% four times in five, though small ones can be far off."}, "notes": ["The gradients are for atoms at rest. Vzz is the tensor's principal value of largest size. A coupling is the size of eQVzz/h, for the isotope's tabulated quadrupole moment Q (Stone, IAEA, INDC(NDS)-0833, 2021). A site's number counts its element's sites in the structure's order."], "caution": "Some of these results are doubtful; see the notes after them.", "values": {"sites": {"Y1": {"Vzz_1e21_V_per_m2": -1.98, "asymmetry": 0.9}, "Y2": {"Vzz_1e21_V_per_m2": 2.96, "asymmetry": 0.02}, "Y3": {"Vzz_1e21_V_per_m2": -2.22, "asymmetry": 0.2}, "Y4": {"Vzz_1e21_V_per_m2": -2.9, "asymmetry": 0.51}, "Zn1": {"Vzz_1e21_V_per_m2": 3.66, "asymmetry": 0.19, "Vzz_axis": "along a", "isotope": "67Zn", "quadrupole_coupling_size_MHz": 10.8, "highest_NQR_line_MHz": 3.21}, "Zn2": {"Vzz_1e21_V_per_m2": -1.96, "asymmetry": 0.86, "Vzz_axis": "along c", "isotope": "67Zn", "quadrupole_coupling_size_MHz": 5.8, "highest_NQR_line_MHz": 1.57}, "Zn3": {"Vzz_1e21_V_per_m2": 4.11, "asymmetry": 0.07, "Vzz_axis": "at 90° to its shortest bond (to Ge)", "isotope": "67Zn", "quadrupole_coupling_size_MHz": 12.1, "highest_NQR_line_MHz": 3.63}, "Zn4": {"Vzz_1e21_V_per_m2": 4.22, "asymmetry": 0.21, "Vzz_axis": "at 88° to its shortest bond (to Ge)", "isotope": "67Zn", "quadrupole_coupling_size_MHz": 12.5, "highest_NQR_line_MHz": 3.7}, "Zn5": {"Vzz_1e21_V_per_m2": 3.1, "asymmetry": 0.94, "Vzz_axis": "at 79° to its shortest bond (to Ge)", "isotope": "67Zn", "quadrupole_coupling_size_MHz": 9.15, "highest_NQR_line_MHz": 2.44}, "Ge1": {"Vzz_1e21_V_per_m2": -8.12, "asymmetry": 0.56, "isotope": "73Ge", "quadrupole_coupling_size_MHz": 38.5, "highest_NQR_line_MHz": 6.25}, "Ge2": {"Vzz_1e21_V_per_m2": 3.24, "asymmetry": 0.27, "isotope": "73Ge", "quadrupole_coupling_size_MHz": 15.4, "highest_NQR_line_MHz": 2.54}, "Ge3": {"Vzz_1e21_V_per_m2": 3.27, "asymmetry": 0.29, "isotope": "73Ge", "quadrupole_coupling_size_MHz": 15.5, "highest_NQR_line_MHz": 2.56}, "Ge4": {"Vzz_1e21_V_per_m2": 8.66, "asymmetry": 0.79, "isotope": "73Ge", "quadrupole_coupling_size_MHz": 41.0, "highest_NQR_line_MHz": 6.48}, "Ge5": {"Vzz_1e21_V_per_m2": 5.61, "asymmetry": 0.22, "isotope": "73Ge", "quadrupole_coupling_size_MHz": 26.6, "highest_NQR_line_MHz": 4.41}, "Ge6": {"Vzz_1e21_V_per_m2": -7.46, "asymmetry": 0.61, "isotope": "73Ge", "quadrupole_coupling_size_MHz": 35.3, "highest_NQR_line_MHz": 5.71}}}, "structure": {"cell": {"a": 4.215, "b": 18.499, "c": 15.298}, "sites": [["Y", "4a", 0, 0.0173, 0], ["Y", "4a", 0, 0.0318, 0.2618], ["Y", "4a", 0, 0.1693, 0.8037], ["Y", "4a", 0, 0.1762, 0.4448], ["Zn", "4a", 0, 0.1509, 0.1267], ["Zn", "4a", 0, 0.2996, 0.1249], ["Zn", "4a", 0, 0.3456, 0.7715], ["Zn", "4a", 0, 0.3506, 0.4808], ["Zn", "4a", 0, 0.4339, 0.1832], ["Ge", "4a", 0, 0.114, 0.6181], ["Ge", "4a", 0, 0.2213, 0.9879], ["Ge", "4a", 0, 0.2258, 0.2636], ["Ge", "4a", 0, 0.4315, 0.9036], ["Ge", "4a", 0, 0.4331, 0.6287], ["Ge", "4a", 0, 0.4398, 0.3535]], "relaxed_in": "r²SCAN", "starting_structure": "a calculated one from the Materials Project"}, "ground_state": {"method": "r²SCAN", "program": "dft", "energy_above_hull_meV_per_atom": 0, "magnetic_order": "none"}, "notes_on_the_results": {"notes": ["At Y1, Y2, Y3, Y4, Ge1, Ge2, Ge3, Ge4, Ge5 and Ge6, a coarser mesh of k-points may change the gradient by up to a quarter, or by 0.04 × 10²¹ V/m² where it is small.", "Where the asymmetry is near 1, Vzz's sign and axis say little.", "The remaining notes are on the crystal's structure and ground state.", "The ground state's bands, in r²SCAN, touch or overlap only slightly, and that functional can close a real gap."]}, "run_times": {"this_property": ["r²SCAN single point with electric field gradients, 2 runs (30 atoms): 56 s (120 k-points) and 68 s (180 k-points) on 16 vCPUs (AMD EPYC)."]}}